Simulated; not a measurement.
{"formula": "C6H22BiCl6N3O", "space_group": "P-1", "property": "Bader charges", "method": {"name": "r²SCAN+rVV10, with Bader's analysis of the density", "program": "our DFT code", "known_error": "In our tests on over 100 crystals, our DFT code's and VASP's mean charges of an element differed by 0.01 e in the median, and by about 0.3 e at most, in perchlorates, where our DFT code's match a calculation with all the electrons."}, "notes": ["Sites are numbered by element in the order of the structure's list, and are given only where an element's atoms differ by 0.05 e or more.", "A Bader charge is not an oxidation state: in a salt it's usually smaller, and in an alloy it also counts how the atoms share the space.", "Our own script averages the atoms' charges, and gives any maximum of the density on a bond between two like atoms of a non-metal or metalloid to those atoms.", "The values leave out spin–orbit coupling.", "The remaining notes are on the crystal's structure and ground state.", "In a crystal of molecules, the gap in r²SCAN+rVV10 was typically 35 to 45% narrower than by G₀W₀ in our tests.", "With spin–orbit coupling a gap in r²SCAN+rVV10 is usually too narrow, so it needn't be nearer the real one than the gap without."], "values": {"mean_charges_e": {"N": -1.12, "H": 0.27, "Bi": 1.74, "C": 0.19, "O": -1.22, "Cl": -0.69}, "charges_of_unlike_sites_e": {"H1": 0.6, "H2": 0.6, "H3": 0.48, "H4": 0.47, "H5": 0.05, "H6": 0.09, "H7": 0.09, "H8": 0.06, "H9": 0.04, "H10": 0.48, "H11": 0.06, "H12": 0.09, "H13": 0.48, "H14": 0.48, "H15": 0.53, "H16": 0.07, "H17": 0.07, "H18": 0.07, "H19": 0.46, "H20": 0.47, "H21": 0.08, "H22": 0.04, "C1": 0.27, "C2": 0.0, "C3": 0.29, "C4": 0.28, "C5": 0.01, "C6": 0.27}, "mean_basin_volumes_Å3": {"N": 11.8, "H": 4.6, "Bi": 19.9, "C": 8.1, "O": 20.7, "Cl": 32.5}}, "structure": {"cell": {"a": 7.422, "b": 10.697, "c": 12.002, "alpha": 93.88, "beta": 108.86, "gamma": 107.47}, "sites": [["N", "2i", 0.2436, 0.2177, 0.3812], ["N", "2i", 0.3688, 0.737, 0.8377], ["N", "2i", 0.4848, 0.2497, 0.7739], ["H", "2i", 0.0813, 0.3598, 0.7546], ["H", "2i", 0.1207, 0.2752, 0.8543], ["H", "2i", 0.125, 0.2342, 0.3998], ["H", "2i", 0.1939, 0.1903, 0.29], ["H", "2i", 0.1753, 0.1437, 0.5752], ["H", "2i", 0.1733, 0.0152, 0.3884], ["H", "2i", 0.2146, 0.7726, 0.9467], ["H", "2i", 0.2034, 0.67, 0.1292], ["H", "2i", 0.2361, 0.5452, 0.9559], ["H", "2i", 0.2429, 0.6603, 0.7807], ["H", "2i", 0.3044, 0.029, 0.5988], ["H", "2i", 0.3255, 0.5517, 0.1689], ["H", "2i", 0.3643, 0.3059, 0.4053], ["H", "2i", 0.3752, 0.8225, 0.8027], ["H", "2i", 0.353, 0.2705, 0.7679], ["H", "2i", 0.3645, 0.7924, 0.3368], ["H", "2i", 0.435, 0.1051, 0.431], ["H", "2i", 0.4816, 0.8451, 0.0108], ["H", "2i", 0.4684, 0.1594, 0.8016], ["H", "2i", 0.4976, 0.7166, 0.8422], ["H", "2i", 0.48, 0.6702, 0.3745], ["H", "2i", 0.5021, 0.6137, 0.0233], ["Bi", "1a", 0, 0, 0], ["Bi", "1g", 0, 0.5, 0.5], ["C", "2i", 0.2944, 0.107, 0.4404], ["C", "2i", 0.3093, 0.1243, 0.5698], ["C", "2i", 0.3374, 0.6445, 0.1348], ["C", "2i", 0.3561, 0.7551, 0.9584], ["C", "2i", 0.3615, 0.6326, 0.0142], ["C", "2i", 0.5, 0.2332, 0.6532], ["O", "2i", 0.1377, 0.2908, 0.779], ["Cl", "2i", 0.0642, 0.4801, 0.2906], ["Cl", "2i", 0.1358, 0.77, 0.5407], ["Cl", "2i", 0.165, 0.9848, 0.8298], ["Cl", "2i", 0.1699, 0.2718, 0.0555], ["Cl", "2i", 0.3262, 0.9862, 0.1775], ["Cl", "2i", 0.3886, 0.5238, 0.6266]], "relaxed_in": "r²SCAN+rVV10", "starting_structure": "a measured one from the Crystallography Open Database"}, "ground_state": {"method": "r²SCAN+rVV10", "program": "our DFT code", "energy_above_hull_meV_per_atom": 52, "magnetic_order": "none"}, "run_times": {"this_property": ["Our DFT code, r²SCAN+rVV10 single point with Bader charges (78 atoms, 60 k-points): 66 s on 16 vCPUs (Intel Xeon)."]}}